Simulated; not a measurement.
{"formula": "Ba2GaNbO6", "space_group": "Fm-3m", "property": "point defect", "of": {"defect": "interstitial H"}, "method": {"name": "HSE06 supercell at one k-point, with the atoms held where r²SCAN left them after a search in PBEsol, and corrected for its size", "program": "VASP 6.6.1, with our DFT code for the band gap and the permittivities, and pydefect 0.10.1 for the correction"}, "notes": ["Charges from +1 to −1 were calculated, in a supercell of 60 atoms whose images lie 9.9 Å apart. There, at one mean-value k-point, away from Γ, VASP relaxed ten defect structures with PBEsol, and then, with r²SCAN, the best at each charge that the defect held. A relaxation stops, often at its first step in the second functional, once it is predicted to gain under 4 meV more in the first or 8 meV in the second, and that gain is counted. One that runs out of steps may have up to 50 meV left. The size correction (after Kumagai and Oba) uses a static permittivity of 33.", "Only its likeliest places were calculated, so a lower one may have been missed. Only the nearest neighbours are listed, so longer bonds may be left out.", "The remaining notes are on the crystal's structure and ground state.", "In a wide-gap oxide of Ti, V, Nb, Ta, Mo or W, the gap in r²SCAN is typically 0 to 15% below the measured edge of absorption, by our tests."], "caution": "Some of these results are doubtful; see the notes after them.", "structure": {"cell": {"a": 8.064}, "sites": [["Ba", "8c", 0.25, 0.25, 0.25], ["Ga", "4a", 0, 0, 0], ["Nb", "4b", 0.5, 0.5, 0.5], ["O", "24e", 0.2516, 0, 0]], "relaxed_in": "r²SCAN", "starting_structure": "a calculated one from the Alexandria database"}, "values": {"host_band_gap_eV": 4.81, "stable_charges": [1, 0, -1], "transition_levels": [{"charges": "+1/0", "above_valence_band_eV": 4.0, "below_conduction_band_eV": 0.81}, {"charges": "0/-1", "above_valence_band_eV": 4.5, "below_conduction_band_eV": 0.31}]}, "ground_state": {"method": "r²SCAN", "program": "our DFT code", "energy_above_hull_meV_per_atom": 0, "magnetic_order": "none"}, "notes_on_the_results": {"notes": ["VASP then ran HSE06 on four of the defect's structures and on the perfect cell, with the atoms held. Those are the states that were stable in r²SCAN or might become so, and the hybrid hasn't tested any other charge. The valence-band top is the perfect cell's highest level, moved by r²SCAN's step from its k-point to the true top, and the gap of 4.8 eV is HSE06's by our DFT code.", "As the Fermi level rises through the gap, the defect's charge goes from +1 to 0, then −1. (+1/0) lies 4.00 eV above the valence-band top and 0.81 eV below the conduction-band bottom. (0/−1) lies 4.50 eV above the valence-band top and 0.31 eV below the conduction-band bottom.", "Counting from the valence-band top, the study from r²SCAN's energies, in the same gap, has (+1/0) at 3.92 eV; (0/−1) unsettled at 4.53 eV. That study's energy at a charge of 0 isn't plain r²SCAN's, whose self-interaction tends to spread a carrier. The trapped electron's energy is taken from its orbital, as calculated in the same structure without that carrier.", "At a charge of +1, it has 1 O at 0.98 Å. At a charge of 0, with one unpaired electron and 82% of the atoms' spin on one Nb, it has 1 O at 0.98 Å. At a charge of −1, it has 1 Nb at 1.73 Å, 2 O at 1.95 Å and 2 Ba at 2.33 Å.", "With self-interaction taken out, the study in r²SCAN traps an electron 0.89 eV from the conduction-band bottom, at a charge of 0. Methods can differ by half an eV or more on such a carrier, even on one structure.", "In the study in r²SCAN, the last electron at a charge of −1 is bound hardly more deeply, if at all, than one that traps itself in the perfect crystal, which gains 0.55 eV with its self-interaction avoided. So it may belong or pass to the host, and that charge may not be stable. In such a compound of Nb, HSE06's gap may be too wide as well as too narrow, and the levels' depths err with it."], "on_the_method": {"known_error": "This sort of defect wasn't checked systematically, but donors' levels deeper than 0.1 eV were 0.3 eV from measured ones on average, and anion vacancies' 0.5 eV."}}, "run_times": {"this_property": ["Our DFT code, r²SCAN single point (10 atoms, 4×4×4 k-mesh): 5 s on 4 vCPUs (Intel Xeon).", "Our DFT code, HSE06 single point with band energies (10 atoms, 4×4×4 k-mesh, bands at 1 k-point): 11 s on 16 vCPUs (AMD EPYC).", "Our DFT code, r²SCAN single point with band energies (10 atoms, 5×5×5 k-mesh, bands at 4 k-points): 5 s on 4 vCPUs (Intel Xeon).", "Our DFT code, r²SCAN DFPT Γ-point phonons, permittivity and Born charges with their ground state (10 atoms, 4×4×4 k-mesh, further k-points of its own for the field's response): 54 s on 4 vCPUs (Intel Xeon).", "pydefect, finite-size charge corrections, 16 runs: 2 to 3 s each on 4 vCPUs, summing to 40 s.", "Its runs, timed or not, include those on the perfect crystal, and the semilocal search for the defect's structures."]}}